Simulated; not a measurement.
{"formula": "FeSbF4", "space_group": "C2/m", "property": "electric field gradients and quadrupole couplings", "method": {"name": "r²SCAN+U (U = 2.5 eV on Fe)", "program": "dft", "known_error": "In our tests on 74 crystals, none a known magnet or with a U, 83 quadrupole couplings lay typically 10% from the measured ones, but small ones can be far off, and in four salts with nearly degenerate d orbitals Fe's Mössbauer splittings were mostly 1.6 to 3 times too large."}, "notes": ["The gradients are for atoms at rest. Vzz is the tensor's principal value of largest size. A coupling is the size of eQVzz/h, for the isotope's tabulated quadrupole moment Q (Stone, IAEA, INDC(NDS)-0833, 2021). A site's number counts its element's sites in the structure's order.", "Spin–orbit coupling is left out, which can move the gradients at and beside Sb. In our tests it moved some heavy elements' by next to nothing, and Bi's in Bi₂Se₃ by over half.", "The gradients are those of the magnetic state, whose order, uneven filling of the orbitals or slight distortion can give a site a gradient or an asymmetry that the structure's symmetry forbids. Where it makes a site's atoms differ, the largest is given. An NQR line leaves out the hyperfine field of that order, which would split it.", "The remaining notes are on the crystal's structure and ground state.", "In our tests on five chlorides and bromides, the gap in r²SCAN with a U was up to 1.5 eV too narrow. We have tested no fluoride, whose gap may be several eV too narrow.", "r²SCAN+U can choose the wrong magnetic order, or give one to a crystal that really has none."], "caution": "Some of these results are doubtful; see the notes after them.", "structure": {"cell": {"a": 14.043, "b": 4.568, "c": 7.25, "beta": 118.93}, "sites": [["Fe", "4i", 0.1068, 0, 0.2314], ["Sb", "4i", 0.2135, 0, 0.84], ["F", "4i", 0.0529, 0, 0.8972], ["F", "4i", 0.1141, 0, 0.5207], ["F", "4i", 0.2573, 0, 0.3095], ["F", "4i", 0.353, 0, 0.8096]], "relaxed_in": "r²SCAN+U (U = 2.5 eV on Fe)", "starting_structure": "a calculated one from the Alexandria database"}, "values": {"sites": {"Fe": {"Vzz_1e21_V_per_m2": 11.5, "asymmetry": 0.9}, "Sb": {"Vzz_1e21_V_per_m2": -49.2, "asymmetry": 0.46, "Vzz_axis": "along b", "isotope": "121Sb", "quadrupole_coupling_size_MHz": 646, "highest_NQR_line_MHz": 187}, "F1": {"Vzz_1e21_V_per_m2": -6.13, "asymmetry": 0.85}, "F2": {"Vzz_1e21_V_per_m2": 13.4, "asymmetry": 0.28}, "F3": {"Vzz_1e21_V_per_m2": 3.64, "asymmetry": 0.93}, "F4": {"Vzz_1e21_V_per_m2": 9.96, "asymmetry": 0.59}}}, "ground_state": {"method": "r²SCAN+U", "program": "dft", "energy_above_hull_meV_per_atom": 281, "magnetic_order": "antiferromagnetic"}, "notes_on_the_results": {"notes": ["By Löwdin's projections, Sb's p orbital along the axis of Vzz holds 0.98 electrons, and the two across it 0.51 each on average. These counts move charge from anions to cations, so they compare only between sites with like neighbours, and to about 0.03 electron. In our tests such counts followed large changes of a gradient, but not always those of about 10%.", "Where the asymmetry is near 1, Vzz's sign and axis say little.", "The remaining notes are on the crystal's structure and ground state.", "The crystal's relaxation moved far from the starting structure.", "The electrons with a U may settle in several states, and this is the lowest that a search found in this cell."]}, "run_times": {"this_property": ["r²SCAN+U single point with electric field gradients (12 atoms, 200 k-points, spin-polarised): 30 s on 16 vCPUs (AMD EPYC).", "r²SCAN+U single point (12 atoms, 200 k-points, spin-polarised): 33 s on 16 vCPUs (AMD EPYC).", "Together these used 17 vCPU-minutes."]}}